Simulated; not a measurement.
{"formula": "SrAuGa6", "space_group": "P4/mmm", "property": "Mössbauer parameters", "of": {"nucleus": "197Au"}, "method": {"name": "r²SCAN", "program": "dft", "known_error": "Those of linear gold(I) were 11 to 38% too small, and those of square-planar gold(III) up to 1.9 mm/s off, most of all where the measured one is near zero."}, "notes": ["Spin–orbit coupling is left out, which can move the gradients at and beside Au. In our tests it moved some heavy elements' by next to nothing, and Bi's in Bi₂Se₃ by over half.", "The line was fitted to shifts from −1.47 to +2.45 mm/s, so one outside that range may be further off."], "values": {"sites": {"Au": {"isomer_shift_mm_per_s": null, "quadrupole_splitting_mm_per_s": 0.89, "Vzz_1e21_V_per_m2": 8.41, "asymmetry": 0, "Vzz_axis": "along c"}}}, "structure": {"cell": {"a": 4.511, "c": 7.918}, "sites": [["Sr", "1a", 0, 0, 0], ["Au", "1b", 0, 0, 0.5], ["Ga", "2h", 0.5, 0.5, 0.157], ["Ga", "4i", 0, 0.5, 0.3252]], "relaxed_in": "r²SCAN", "starting_structure": "a calculated one from the Open Quantum Materials Database"}, "ground_state": {"method": "r²SCAN", "program": "dft", "energy_above_hull_meV_per_atom": 0, "magnetic_order": "none"}, "notes_on_the_results": {"notes": ["The parameters are for atoms at rest. Velocities are for the γ ray of 77.3 keV. The splitting has the sign of eQVzz, for the ground level's tabulated quadrupole moment Q of +547 mb (Stone, IAEA, INDC(NDS)-0833, 2021).", "At Au the isomer shift comes out as +3.66 mm/s.", "By Löwdin's projections in the DFT code, Au's d orbitals hold 9.50 electrons, and dxy + dx²−y² − (dxz + dyz)/2 − dz² is −0.03, with z along the axis of Vzz. These counts move charge from anions to cations, so they compare only between sites with like neighbours, and to about 0.03 electron. A positive imbalance makes Vzz more positive, but uneven p orbitals, which aren't counted, often outweigh it.", "The isomer shift is against a source in Pt, from the density at the nucleus by a straight line that is fitted to the measured shifts of 12 sites. It misses those by nearly a fifth of their range, so the shift isn't given as a value."]}, "run_times": {"this_property": ["r²SCAN single point with electric field gradients (8 atoms, 2,366 k-points): 80 s on 4 vCPUs (Intel Xeon).", "r²SCAN single point with electric field gradients on a coarser k-mesh as a check (8 atoms, 1,152 k-points): 44 s on 4 vCPUs (Intel Xeon).", "r²SCAN single point (8 atoms, 512 k-points): 20 s on 4 vCPUs (AMD EPYC).", "Together these used 9.6 vCPU-minutes."]}}